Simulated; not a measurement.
{"formula": "Ag7Zn3Al2", "space_group": "P-1", "property": "electric field gradients and quadrupole couplings", "method": {"name": "r²SCAN", "program": "dft", "known_error": "In our tests on 74 crystals, 83 quadrupole couplings of various elements lay typically 10% from the measured ones, and within 25% four times in five, though small ones can be far off."}, "notes": ["The gradients are for atoms at rest. Vzz is the tensor's principal value of largest size. A coupling is the size of eQVzz/h, for the isotope's tabulated quadrupole moment Q (Stone, IAEA, INDC(NDS)-0833, 2021). A site's number counts its element's sites in the structure's order."], "caution": "Some of these results are doubtful; see the notes after them.", "values": {"sites": {"Ag1": {"Vzz_1e21_V_per_m2": 7.06, "asymmetry": 0.88}, "Ag2": {"Vzz_1e21_V_per_m2": 1.98, "asymmetry": 0.71}, "Ag3": {"Vzz_1e21_V_per_m2": 2.17, "asymmetry": 0.81}, "Ag4": {"Vzz_1e21_V_per_m2": 3.19, "asymmetry": 0.81}, "Zn1": {"Vzz_1e21_V_per_m2": 5.76, "asymmetry": 0.68, "isotope": "67Zn", "quadrupole_coupling_size_MHz": 17.0, "highest_NQR_line_MHz": 4.74}, "Zn2": {"Vzz_1e21_V_per_m2": 1.9, "asymmetry": 0.35, "isotope": "67Zn", "quadrupole_coupling_size_MHz": 5.59, "highest_NQR_line_MHz": 1.64}, "Al": {"Vzz_1e21_V_per_m2": 1.45, "asymmetry": 0.7, "Vzz_axis": "at 69° to its shortest bond (to Zn)", "isotope": "27Al", "quadrupole_coupling_size_MHz": 5.12, "highest_NQR_line_MHz": 1.42}}}, "structure": {"cell": {"a": 4.591, "b": 5.01, "c": 9.427, "alpha": 84.95, "beta": 77.57, "gamma": 70.7}, "sites": [["Ag", "1a", 0, 0, 0], ["Ag", "2i", 0.0964, 0.4942, 0.8436], ["Ag", "2i", 0.3039, 0.2988, 0.5389], ["Ag", "2i", 0.482, 0.0988, 0.2274], ["Zn", "1e", 0.5, 0.5, 0], ["Zn", "2i", 0.0954, 0.8411, 0.6108], ["Al", "2i", 0.2829, 0.6516, 0.292]], "relaxed_in": "r²SCAN", "starting_structure": "a calculated one from the Alexandria database"}, "ground_state": {"method": "r²SCAN", "program": "dft", "energy_above_hull_meV_per_atom": 67, "magnetic_order": "none"}, "notes_on_the_results": {"notes": ["By Löwdin's projections, Al's p orbital along the axis of Vzz holds 0.98 electrons, and the two across it 1.05 each on average. These counts move charge from anions to cations, so they compare only between sites with like neighbours, and to about 0.03 electron. In our tests an imbalance of under 0.2 electron followed the gradient poorly.", "At Ag1, Ag2, Ag3, Ag4, Zn1 and Zn2, a coarser mesh of k-points may change the gradient by up to a quarter, or by 0.04 × 10²¹ V/m² where it is small.", "Where the asymmetry is near 1, Vzz's sign and axis say little.", "The remaining notes are on the crystal's structure and ground state.", "Started from a learned potential's guess instead, DFT relaxes the crystal into another form, with space group C2/m and 16.05 Å³ per atom, which is 30 meV per atom lower, and which the energy above the hull doesn't count."]}, "run_times": {"this_property": ["r²SCAN single point with electric field gradients, 2 runs (12 atoms): 26 s (528 k-points) and 82 s (1,008 k-points) on 16 vCPUs.", "r²SCAN single point (12 atoms, 528 k-points): 24 s on 16 vCPUs (AMD EPYC).", "Together these used 35 vCPU-minutes."]}}